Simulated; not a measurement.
{"formula": "Au2Ga2Se3S", "space_group": "C2", "property": "spin–orbit splittings at the band edges", "method": {"name": "r²SCAN with spin–orbit coupling", "program": "dft", "known_error": "In our tests on 11 semiconductors with no atom heavier than tellurium, r²SCAN's split-off energies were typically 5% under the measured ones (in Carrier and Wei, arXiv:cond-mat/0403409), while its gaps are usually too narrow, and its spin splittings have had only one test against measurement (Sakano et al., arXiv:1205.3005)."}, "notes": ["The bands, and so the gap, were made self-consistent with spin–orbit coupling, with no atom moved.", "Coordinates of k are in the reciprocal axes of the conventional cell.", "The remaining notes are on the crystal's structure and ground state.", "The gap in r²SCAN is typically 20 to 30% too narrow, by our tests.", "With spin–orbit coupling a gap in r²SCAN is usually too narrow, so it needn't be nearer the real one than the gap without."], "caution": "The crystal's structure or ground state is in some doubt; see the notes after the results.", "structure": {"cell": {"a": 12.291, "b": 5.989, "c": 6.057, "beta": 120.6}, "sites": [["Au", "4c", 0.1301, 0, 0.7077], ["Ga", "4c", 0.1242, 0.4964, 0.3538], ["Se", "2a", 0, 0.7349, 0], ["Se", "4c", 0.2721, 0.6983, 0.7489], ["S", "2b", 0, 0.3125, 0.5]], "relaxed_in": "r²SCAN", "starting_structure": "a calculated one from the Open Quantum Materials Database"}, "values": {"r²SCAN_gap_without_the_coupling_eV": 1.75, "r²SCAN_gap_with_the_coupling_eV": 1.6, "valence_top_at": "near k = (0.92, 0, −0.29)", "conduction_bottom_at": "near k = (0.06, 0, −0.06)", "valence_spin_splitting_meV": 170, "conduction_spin_splitting_meV": 17, "conduction_spin_splitting_coefficient_α_eV_Å": 0.33}, "ground_state": {"method": "r²SCAN", "program": "dft", "energy_above_hull_meV_per_atom": 71, "magnetic_order": "none"}, "notes_on_the_results": {"notes": ["Without the coupling, neither edge is a threefold level that lies clear of the other bands, so no split-off energy is given.", "Spins at the valence edge: the band's two branches lie 169 meV apart, with their spins roughly along [1 0 1]. The edge is a valley away from the k-points at which time reversal makes them meet, so it has no linear coefficient. Of such points the band comes nearest to the edge at the zone-boundary point k = (1, 0, 0), 122 meV lower, near which its branches part by 2αk, with α of 0.44 eV Å along [2 0 −3], 0.11 along [0 1 0], and next to nothing at right angles to both.", "Spins at the conduction edge: the band's two branches lie 17 meV apart. The edge lies 0.065 Å⁻¹ from Γ, where time reversal makes them meet, and 7.0 meV lower than the band there. Near Γ they part by 2αk, with a linear coefficient α of 0.33 eV Å along [0 1 0], 0.15 roughly along [0 0 1], and next to nothing at right angles to both. The edge's offset is partly in a direction with less splitting, and parts the levels only as 0.028 Å⁻¹ would at the largest α. The spins turn the opposite way to k as k goes round the point, in Dresselhaus's pattern. Their component along any one axis makes up at most 84% of their squared length, with each direction of k weighted by its splitting squared. Rashba's pattern makes up 1% of the spins' squared length, with the same weights.", "The remaining notes are on the crystal's structure and ground state.", "The crystal's relaxation moved far from the starting structure."]}, "run_times": {"this_property": ["r²SCAN+SOC single point with band energies (8 atoms, 60 k-points, with a search for the band edges over many further k-points): 37 s on 16 vCPUs (AMD EPYC)."]}}